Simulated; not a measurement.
{"formula": "CaSiO3", "space_group": "P2_1/c", "property": "point defect", "of": {"defect": "interstitial H"}, "method": {"name": "DD-RSH-CAM supercell at one k-point, with the atoms held where r²SCAN left them after a search in PBEsol, and corrected for its size", "program": "VASP 6.6.1, with our DFT code for the band gap and the permittivities, and pydefect 0.10.1 for the correction", "known_error": "Hydrogen's levels were 0.13 eV from measured ones on average in eight semiconductors, though in wide gaps it came out deep where a shallow state is also seen."}, "notes": ["Charges from +1 to −1 were calculated, in a supercell of 120 atoms whose images lie 10.2 Å apart. There, at one mean-value k-point, away from Γ, VASP relaxed eleven defect structures with PBEsol, and then, with r²SCAN, the best at each charge that the defect held. A relaxation stops, often at its first step in the second functional, once it is predicted to gain under 4 meV more in the first or 8 meV in the second, and that gain is counted. One that runs out of steps may have up to 50 meV left. The size correction (after Kumagai and Oba) uses a static permittivity of 6.8 to 7.3 by axis.", "Only its likeliest places were calculated, so a lower one may have been missed. Only the nearest neighbours are listed, so longer bonds may be left out.", "In our tests on nine oxides of Zn, Cd or main-group metals, DD-RSH-CAM's gap was always wider than the measured one, by 0.7 eV on average. So this gap may be too wide, and levels may lie nearer one edge or both than is given.", "The remaining notes are on the crystal's structure and ground state.", "The gap in r²SCAN is typically 20 to 30% too narrow, by our tests."], "values": {"host_band_gap_eV": 9.12, "stable_charges": [1, -1], "transition_levels": [{"charges": "+1/-1", "above_valence_band_eV": 6.39, "below_conduction_band_eV": 2.73}]}, "structure": {"cell": {"a": 7.075, "b": 7.32, "c": 15.417, "beta": 95.51}, "sites": [["Ca", "4e", 0.0289, 0.1246, 0.2527], ["Ca", "4e", 0.2601, 0.6266, 0.5998], ["Ca", "4e", 0.2632, 0.1218, 0.602], ["Si", "4e", 0.2306, 0.1584, 0.9075], ["Si", "4e", 0.2306, 0.5924, 0.9076], ["Si", "4e", 0.4434, 0.6238, 0.3015], ["O", "4e", 0.0346, 0.6392, 0.8494], ["O", "4e", 0.0358, 0.1124, 0.8479], ["O", "4e", 0.2337, 0.1223, 0.0092], ["O", "4e", 0.2369, 0.6278, 0.0099], ["O", "4e", 0.2725, 0.1242, 0.39], ["O", "4e", 0.2997, 0.6238, 0.2144], ["O", "4e", 0.3299, 0.1253, 0.201], ["O", "4e", 0.4063, 0.6967, 0.8644], ["O", "4e", 0.4076, 0.0556, 0.8642]], "relaxed_in": "r²SCAN", "starting_structure": "a measured one from the Crystallography Open Database"}, "ground_state": {"method": "r²SCAN", "program": "our DFT code", "energy_above_hull_meV_per_atom": 0, "magnetic_order": "none"}, "notes_on_the_results": {"notes": ["VASP then ran DD-RSH-CAM on three of the defect's structures and on the perfect cell, with the atoms held. Those are the states that were stable in r²SCAN or might become so, and the hybrid hasn't tested any other charge. The valence-band top is the perfect cell's highest level, moved by r²SCAN's step from its k-point to the true top, and the gap of 9.1 eV is DD-RSH-CAM's by our DFT code. DD-RSH-CAM's share of exact exchange falls from 100% at short range to 37% at long range, which is the inverse of the crystal's electronic permittivity, and is half way between at 0.3 Å.", "As the Fermi level rises through the gap, the defect's charge goes from +1 to −1. (+1/−1) lies 6.39 eV above the valence-band top and 2.73 eV below the conduction-band bottom. It takes more than one electron at once (negative U), and there the charge 0 lies 1.13 eV higher.", "Counting from the valence-band top, the study from r²SCAN's energies, in HSE06's gap of 6.7 eV, has (+1/−1) at 4.51 eV. That puts (+1/−1) 2.20 eV below HSE06's conduction-band bottom.", "At a charge of +1, it has 1 O at 1.03 Å. At a charge of −1, it has 2 Si at 1.62 to 2.35 Å and 1 Ca at 2.45 Å."]}, "run_times": {"this_property": ["Our DFT code, r²SCAN DFPT permittivity and Born charges with their ground state (60 atoms, 18 k-points, further k-points of its own for the field's response): 50 s on 16 vCPUs (AMD EPYC).", "Our DFT code, RPA@r²SCAN dielectric matrix at one q-point with its ground state (60 atoms, 2 k-points, 3,315 empty bands, 100 eV screening cutoff): 8.2 min on 16 vCPUs (AMD EPYC).", "Our DFT code, DD-RSH-CAM single point (60 atoms, 8 k-points): 3.6 min on 32 vCPUs (AMD EPYC).", "Our DFT code, DD-RSH-CAM's screened stand-in single point with band energies (60 atoms, 8 k-points, bands at 1 k-point): 3.6 min on 32 vCPUs (AMD EPYC).", "Our DFT code, r²SCAN single point (60 atoms, 18 k-points): 12 s on 16 vCPUs (AMD EPYC).", "Our DFT code, HSE06 single point with band energies (60 atoms, 8 k-points, bands at 1 k-point): 2.9 min on 32 vCPUs (AMD EPYC).", "Our DFT code, r²SCAN single point with band energies (60 atoms, 24 k-points, bands at 4 k-points): 21 s on 16 vCPUs (AMD EPYC).", "Our DFT code, r²SCAN DFPT Γ-point phonons, permittivity and Born charges with their ground state (60 atoms, 18 k-points, further k-points of its own for the field's response): 5.3 min on 16 vCPUs (AMD EPYC).", "pydefect, finite-size charge corrections, 13 runs: 2 to 3 s each on 4 vCPUs, summing to 33 s.", "Its runs, timed or not, include those on the perfect crystal, and the semilocal search for the defect's structures."]}}